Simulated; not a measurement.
{"formula": "Sr2CaAl2As4", "space_group": "C2/m", "property": "band gap", "method": {"name": "HSE06, without phonons or spin–orbit coupling, but for the values that name the coupling", "program": "dft"}, "notes": ["HSE06's band edges were sought on its k-mesh, at points where the ground state's bands lie at or near their edges, and where its own levels pointed to a narrower gap. So a place that symmetry doesn't fix is usually taken from those bands, and is only rough.", "Coordinates of k are in the reciprocal axes of the conventional cell."], "values": {"band_gap_eV": 0.77, "gap_type": "indirect", "valence_top_at": "near k = (1, 0.13, 0)", "conduction_bottom_at": "zone-boundary point k = (1, 0, 0)", "least_direct_gap_eV": 0.86, "least_direct_gap_at": "zone-boundary point k = (1, 0, 0)", "band_gap_with_spin_orbit_eV": 0.77}, "structure": {"cell": {"a": 15.612, "b": 4.059, "c": 7.527, "beta": 109.82}, "sites": [["Sr", "4i", 0.1222, 0, 0.5422], ["Ca", "2a", 0, 0, 0], ["Al", "4i", 0.3291, 0, 0.0195], ["As", "4i", 0.2133, 0, 0.1954], ["As", "4i", 0.4751, 0, 0.2601]], "relaxed_in": "r²SCAN+rVV10", "starting_structure": "a calculated one from the Alexandria database"}, "ground_state": {"method": "r²SCAN+rVV10", "program": "dft", "energy_above_hull_meV_per_atom": 42, "band_gap_eV": 0.53, "magnetic_order": "none"}, "notes_on_the_results": {"notes": ["At their nearest, the two edges' k-points lie 0.20 Å⁻¹ apart.", "Spin–orbit coupling doesn't change the gap in r²SCAN on this structure, and so is taken not to change HSE06's."], "on_the_method": {"known_error": "In our tests on 27 semiconductors to which it gave under 1 eV, HSE06 missed the measured gap by 0.2 eV on average."}}, "run_times": {"this_property": ["HSE06 single point with band energies (9 atoms, 80 k-points, bands at 5 k-points): 33 s on 16 vCPUs (AMD EPYC).", "r²SCAN single point, 2 runs (9 atoms): 11 s (48 k-points) and 14 s (200 k-points) on 4 vCPUs (AMD EPYC).", "r²SCAN single point with band energies (9 atoms, 108 k-points, bands at 178 k-points): 13 s on 16 vCPUs (AMD EPYC).", "r²SCAN single point with band energies, 2 runs (9 atoms, 108 k-points): 14 s (bands at 26 k-points) and 17 s (bands at 32 k-points) on 4 vCPUs (AMD EPYC).", "r²SCAN+SOC single point with band energies (9 atoms, 80 k-points, with a search for the band edges over many further k-points): 22 s on 16 vCPUs (AMD EPYC).", "Together these used 22 vCPU-minutes.", "Of these, the runs added for a study of the band edges with spin–orbit coupling (methods run: r²SCAN, r²SCAN+SOC) used 13 vCPU-minutes.", "A calculation may also rest on runs that weren't added for it."]}}